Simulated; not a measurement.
{"formula": "EuSe", "space_group": "Fm-3m", "property": "relaxed structure and ground state", "method": {"name": "r²SCAN+D3", "program": "dft", "in_general": "The crystal is relaxed with density functional theory in a plane-wave PAW code, using r²SCAN+D3, with spin. That is r²SCAN, a meta-GGA functional, with the D3(BJ) correction for dispersion forces. DFT starts from a learned potential's guess (PET-MAD or PET-OMat) where that lies near the starting structure, and from the starting structure too where the guess goes far. A few collinear magnetic orders are tried wherever a moment survives, and the relaxation keeps the starting symmetry unless such an order lowers it. All this is at 0 K, for perfectly ordered crystals, without zero-point energy, spin–orbit coupling or a Hubbard U. D3 adds an attraction between pairs of atoms, whose strength goes by their elements and their numbers of neighbours. It is used with Becke–Johnson damping and without its three-body term. D4 has one, but its pair terms differ too, since they depend on charges and have other fitted numbers. In the binding between layers, chains or molecules, that difference outweighed the triples in about half of 38 crystals that we compared. For some elements the pairs' strength can change abruptly with the number of neighbours, which put steps of up to 75 meV per atom in the energies of their measured crystals as we scaled the cells. Such steps turned up with Cr, Mn, Fe, Co, Ni, Ge, Mo, Tc, Ru, Pd, In, Sn, W, Re, Tl and Pb, though seldom with some of them.", "caveats": ["r²SCAN can make the volume of a compound of divalent Eu 5% too small. It also binds trivalent Eu too weakly, by about 0.6 eV for each Eu atom beyond its usual error, in our test against measurement.", "The ground state's runs didn't search the filling of the open d or f shell, so a state of lower energy, perhaps with a gap, may have been missed."]}, "notes": ["r²SCAN can make the volume of a compound of divalent Eu 5% too small. It also binds trivalent Eu too weakly, by about 0.6 eV for each Eu atom beyond its usual error, in our test against measurement."], "caution": "Some of these results are doubtful; see the notes after them.", "values": {"volume_Å3_per_atom": 28.08, "density_g_per_cm3": 6.83, "formation_energy_eV_per_atom": -2.364, "band_gap_eV": 0.0, "magnetic_order": "ferromagnetic", "net_spin_moment_μB_per_formula_unit": 7.0, "largest_atomic_spin_moment_μB": 6.83}, "structure": {"cell": {"a": 6.079}, "sites": [["Eu", "4a", 0, 0, 0], ["Se", "4b", 0.5, 0.5, 0.5]], "relaxed_in": "r²SCAN+D3", "starting_structure": "a measured one from the Crystallography Open Database", "before_relaxation": {"space_group": "Fm-3m", "cell": {"a": 6.191}, "sites": [["Eu", "4a", 0, 0, 0], ["Se", "4b", 0.5, 0.5, 0.5]]}}, "measured": ["Measured at an unlisted temperature: a = 6.191 Å (Wyckoff, Crystal Structures, volume 1, 1963; COD 9008634). The relaxed volume is 5.3% smaller."], "notes_on_the_results": {"notes": ["Relaxed EuSe: space group Fm-3m, 2 atoms in the primitive cell, 28.08 Å³ per atom, 6.83 g/cm³", "Neighbours: Eu has 6 Se at 3.04 Å [EuSe₆ octahedron]. Se has 6 Eu at 3.04 Å.", "Formation energy: −2.364 eV per atom, from distorted bcc Eu (space group Cmme, antiferromagnetic in r²SCAN+D3) and trigonal Se (space group P3_121).", "Magnetism: ferromagnetic, with a net moment of 7.00 μB per formula unit (μ₀M = 1.452 T). The pairs that Se bridges at over 140° are Eu–Se–Eu at 6.08 Å (180°). The moments within atomic spheres, whose radii are about 0.4 of each atom's shortest bond and so grow with it, are Eu 6.83, Se −0.07 μB.", "This is the lowest state found from five collinear starts. On the structure relaxed from parallel spins, rougher runs with fewer k-points give the states these energies in meV per Eu, by the share of Eu–Eu pairs that are opposed: parallel, 0; 1/4 at 4.30 Å and half at 6.08 Å, +12.8; half at 4.30 Å and all at 6.08 Å, +22; 2/3 at 4.30 Å and none at 6.08 Å, +24. With each relaxed and with the full k-points, the best other state of short period lies 22 meV per Eu higher. An order that turns over less often, as with two layers up and two down, or unevenly, as with one spin in four, lies closer to parallel spins, at +12.6 meV per Eu with the full k-points, but isn't counted as the best other state. The list leaves out further states, from +27 up.", "Band gap (r²SCAN+D3): none, as the valence and conduction bands overlap, by at least 0.19 eV. The density of states at the Fermi level, averaged over about 0.1 eV, is 0.26 per eV per atom. Its spin polarisation is 95%, in favour of the majority spin. It is on the verge of being a half-metal, and isn't counted as one: the minority spin has a gap of 2.50 eV, with the Fermi level within 0.05 eV of its upper edge. But r²SCAN puts europium's filled 4f states too high, which often closes a gap, and makes what is said of the two spins unreliable. The electrons here nearly fill whole bands, so the real crystal may well be a semiconductor."], "on_the_method": {"caveats": ["The density of states at the Fermi level, averaged over about 0.1 eV, is 0.26 per eV per atom. Its spin polarisation is 95%, in favour of the majority spin. It is on the verge of being a half-metal, and isn't counted as one: the minority spin has a gap of 2.50 eV, with the Fermi level within 0.05 eV of its upper edge. But r²SCAN puts europium's filled 4f states too high, which often closes a gap, and makes what is said of the two spins unreliable."]}}, "run_times": {"this_calculation": ["r²SCAN+D3 single point, 6 runs (spin-polarised): from 3 s (2 atoms, 6×6×6 k-mesh) to 95 s (8 atoms, 256 k-points, light settings) on 4 vCPUs (Intel Xeon), summing to 3.6 min.", "r²SCAN+D3 single point (8 atoms, 1,024 k-points, spin-polarised): 26 s on 16 vCPUs (Intel Xeon).", "r²SCAN+D3 relaxation, 2 runs (2 atoms, spin-polarised): 25 s (12×12×12 k-mesh, 4 steps) and 65 s (16×16×16 k-mesh, 2 steps) on 4 vCPUs (Intel Xeon).", "r²SCAN+D3 relaxation (4 atoms, 2,048 k-points, spin-polarised, 4 steps): 2.1 min on 16 vCPUs (Intel Xeon).", "r²SCAN+D3 single point with band energies, 4 runs (2 atoms, 16×16×16 k-mesh, spin-polarised): from 17 s (bands at 132 k-points) to 26 s (bands at 413 k-points) on 4 vCPUs, summing to 81 s.", "s-dftd3, D3 dispersion energies at several volumes (2 atoms): 1 s on 4 vCPUs (AMD EPYC).", "Together these used 66 vCPU-minutes."]}}